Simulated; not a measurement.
{"series": "The resistance of the Σ33 (714)[11-2] symmetric tilt boundary in cubic conductors", "what_changes": "the conductor, and with it any crystal structure and the boundary's lowest form, such as which element lies on its plane", "about": "These values are gathered from the members' own records, and the series may have further members that aren't given here. A pair of members is compared in the methods that have both. The methods disagree on it if two put it in opposite orders, each by more than any stated margin, and it's otherwise too close to tell if one is within that margin. Signs are counted likewise. A percentage is null where the mean size is within the margin. Agreement between methods doesn't show that they're right.", "quantities": [{"quantity": "the specific resistance at 300 K, in fΩ m²", "methods_and_checks": [{"for": ["Cu (fcc)", "Al (fcc)", "Mo (bcc)", "Nb (bcc)", "Rh (fcc)"], "about": "Landauer transmission from plane-wave DFT, in r²SCAN, PBEsol and LAK (the meta-GGA of Lebeda, Aschebrock and Kümmel), across one flat, ordered boundary that r²SCAN relaxed from potentials' proposals. The resistance leaves out the perfect crystals' ballistic one. This method missed its lab check. As a share of what measured polycrystals show for each boundary crossed, which is itself uncertain by up to twofold, the median resistance of clean coincidence boundaries was about 90% in Al, 20% in Cu and 20% in Ni. Against less certain measurements it was about 50% in Au and 80% in Mo. Aluminium's coherent twin resisted 9 times as much as in its one measurement, in each of two programs. Earlier studies by this method missed too, as real boundaries in bulk metals resisted more than the calculated ones."}, {"for": ["CoAl (CsCl type)"], "about": "The resistance leaves out the perfect crystals' ballistic one. We found no usable measurement of the resistance of a boundary or fault in such a compound. On elemental metals' clean boundaries this method missed its lab check, as in earlier studies, since real polycrystals resisted up to several times as much."}, {"for": ["Ir (fcc)", "Ta (bcc)", "W (bcc)"], "about": "Landauer transmission from plane-wave DFT, in r²SCAN, PBEsol, LAK (the meta-GGA of Lebeda, Aschebrock and Kümmel) and PBEsol+SOC (with spin–orbit coupling), across one flat, ordered boundary that r²SCAN relaxed from potentials' proposals. The resistance leaves out the perfect crystals' ballistic one. This method missed its lab check. As a share of what measured polycrystals show for each boundary crossed, which is itself uncertain by up to twofold, the median resistance of clean coincidence boundaries was about 90% in Al, 20% in Cu and 20% in Ni. Against less certain measurements it was about 50% in Au and 80% in Mo. Aluminium's coherent twin resisted 9 times as much as in its one measurement, in each of two programs. Earlier studies by this method missed too, as real boundaries in bulk metals resisted more than the calculated ones."}, {"for": ["IrAl (CsCl type)"], "about": "Landauer transmission from plane-wave DFT, in r²SCAN, PBEsol, LAK (the meta-GGA of Lebeda, Aschebrock and Kümmel) and PBEsol+SOC (with spin–orbit coupling), across one flat, ordered boundary that r²SCAN relaxed from potentials' proposals. The resistance leaves out the perfect crystals' ballistic one. We found no usable measurement of the resistance of a boundary or fault in such a compound. On elemental metals' clean boundaries this method missed its lab check, as in earlier studies, since real polycrystals resisted up to several times as much."}, {"for": ["NiAl (CsCl type)", "RhAl (CsCl type)", "TiN (rock salt)"], "about": "Landauer transmission from plane-wave DFT, in r²SCAN, PBEsol and LAK (the meta-GGA of Lebeda, Aschebrock and Kümmel), across one flat, ordered boundary that r²SCAN relaxed from potentials' proposals. The resistance leaves out the perfect crystals' ballistic one. We found no usable measurement of the resistance of a boundary or fault in such a compound. On elemental metals' clean boundaries this method missed its lab check, as in earlier studies, since real polycrystals resisted up to several times as much."}, {"for": ["RuAl (CsCl type)"], "about": "Landauer transmission from plane-wave DFT, in r²SCAN, PBEsol and LDA, across one flat, ordered boundary that r²SCAN relaxed from potentials' proposals. The resistance leaves out the perfect crystals' ballistic one. We found no usable measurement of the resistance of a boundary or fault in such a compound. On elemental metals' clean boundaries this method missed its lab check, as in earlier studies, since real polycrystals resisted up to several times as much."}, {"for": ["V (bcc)"], "about": "The resistance leaves out the perfect crystals' ballistic one. This method missed its lab check. As a share of what measured polycrystals show for each boundary crossed, which is itself uncertain by up to twofold, the median resistance of clean coincidence boundaries was about 90% in Al, 20% in Cu and 20% in Ni. Against less certain measurements it was about 50% in Au and 80% in Mo. Aluminium's coherent twin resisted 9 times as much as in its one measurement, in each of two programs. Earlier studies by this method missed too, as real boundaries in bulk metals resisted more than the calculated ones."}], "members": [{"member": "Cu (fcc)", "r²SCAN": 0.128, "PBEsol": 0.127, "LAK": 0.133}, {"member": "Al (fcc)", "r²SCAN": 0.389, "PBEsol": 0.347, "LAK": 0.399}, {"member": "CoAl (CsCl type)"}, {"member": "Ir (fcc)", "note": "In PBEsol+SOC: the program didn't reach its target for the k-points.", "r²SCAN": 0.543, "PBEsol": 0.535, "LAK": 0.568, "PBEsol+SOC": 0.564}, {"member": "IrAl (CsCl type)", "note": "In r²SCAN, PBEsol, LAK and PBEsol+SOC: a crystal's potential in the slab strays from its bulk's by over 0.15 eV somewhere, so the slab may be too short. In the transmission's longer slab r²SCAN leaves a force of 0.24 eV/Å on a relaxed atom.", "r²SCAN": 7.55, "PBEsol": 6.78, "LAK": 9.04, "PBEsol+SOC": 7.96}, {"member": "Mo (bcc)", "r²SCAN": 0.804, "PBEsol": 0.778, "LAK": 0.838}, {"member": "Nb (bcc)", "r²SCAN": 0.596, "PBEsol": 0.576, "LAK": 0.618}, {"member": "NiAl (CsCl type)", "r²SCAN": 0.679, "PBEsol": 0.657, "LAK": 0.714}, {"member": "Rh (fcc)", "note": "An atom moved by 0.2 Å in the last relaxation, so this form differs from the bicrystal's.", "r²SCAN": 0.353, "PBEsol": 0.362, "LAK": 0.343}, {"member": "RhAl (CsCl type)", "note": "In the transmission's longer slab r²SCAN leaves a force of 0.12 eV/Å on a relaxed atom.", "r²SCAN": 3.72, "PBEsol": 3.51, "LAK": 4.1}, {"member": "RuAl (CsCl type)", "note": "In PBEsol and LDA: the program warned of lost moment.", "r²SCAN": 1.18, "PBEsol": 1.03, "LDA": 1.02}, {"member": "Ta (bcc)", "r²SCAN": 1.07, "PBEsol": 0.999, "LAK": 1.16, "PBEsol+SOC": 1.01}, {"member": "TiN (rock salt)", "note": "In the transmission's longer slab r²SCAN leaves a force of 0.17 eV/Å on a relaxed atom.", "r²SCAN": 1.17, "PBEsol": 1.12, "LAK": 1.19}, {"member": "V (bcc)"}, {"member": "W (bcc)", "r²SCAN": 1.38, "PBEsol": 1.24, "LAK": 1.62, "PBEsol+SOC": 1.52}]}]}